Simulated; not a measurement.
{"formula": "CsTlTiSe3", "space_group": "C2/m", "property": "electric field gradients and quadrupole couplings", "method": {"name": "r²SCAN+rVV10", "program": "dft", "known_error": "In our tests on 74 crystals, 83 quadrupole couplings of various elements lay typically 10% from the measured ones, and within 25% four times in five, though small ones can be far off."}, "notes": ["The gradients are for atoms at rest. Vzz is the tensor's principal value of largest size. A coupling is the size of eQVzz/h, for the isotope's tabulated quadrupole moment Q (Stone, IAEA, INDC(NDS)-0833, 2021). A site's number counts its element's sites in the structure's order.", "Spin–orbit coupling is left out, which can move the gradients at and beside Tl. In our tests it moved some heavy elements' by next to nothing, and Bi's in Bi₂Se₃ by over half.", "We haven't compared a gradient at Tl with measurement, so the known error doesn't cover it.", "The remaining notes are on the crystal's structure and ground state.", "The gap in r²SCAN+rVV10 is typically 20 to 30% too narrow, by our tests."], "structure": {"cell": {"a": 13.742, "b": 7.158, "c": 10.118, "beta": 124.74}, "sites": [["Cs", "4i", 0.2011, 0, 0.8303], ["Tl", "4i", 0.3944, 0, 0.6069], ["Ti", "4i", 0.1175, 0, 0.1865], ["Se", "4g", 0, 0.2528, 0], ["Se", "4i", 0.1196, 0, 0.4187], ["Se", "4i", 0.313, 0, 0.2599]], "relaxed_in": "r²SCAN+rVV10", "starting_structure": "a guess, made by putting other elements into another crystal's structure, and relaxing or resizing it with learned potentials"}, "values": {"sites": {"Cs": {"Vzz_1e21_V_per_m2": 2.38, "asymmetry": 0.77, "isotope": "133Cs", "quadrupole_coupling_size_MHz": 0.198, "highest_NQR_line_MHz": 0.04}, "Tl": {"Vzz_1e21_V_per_m2": 14.8, "asymmetry": 0.56}, "Ti": {"Vzz_1e21_V_per_m2": 4.38, "asymmetry": 0.22, "Vzz_axis": "along b", "isotope": "49Ti", "quadrupole_coupling_size_MHz": 26.1, "highest_NQR_line_MHz": 5.57}, "Se1": {"Vzz_1e21_V_per_m2": 2.97, "asymmetry": 0.48}, "Se2": {"Vzz_1e21_V_per_m2": -7.85, "asymmetry": 0.43}, "Se3": {"Vzz_1e21_V_per_m2": 4.75, "asymmetry": 0.65}}}, "ground_state": {"method": "r²SCAN+rVV10", "program": "dft", "energy_above_hull_meV_per_atom": 25, "magnetic_order": "none"}, "run_times": {"this_property": ["r²SCAN+rVV10 single point with electric field gradients (12 atoms, 108 k-points): 14 s on 16 vCPUs (AMD EPYC)."]}}